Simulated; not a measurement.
{"formula": "Tl2SrUSe4", "space_group": "P2/m", "property": "magnetic ground state among collinear orders", "method": {"name": "r²SCAN+rVV10", "program": "dft", "known_error": "On compounds of Ce, Yb and the actinides in our tests, it told rightly whether a magnet has a net moment or is an antiferromagnet in 29 of 41, and gave moments to 30 of 43 that have no magnetic order. Its competing phases and elements may have used any of our builds. Put on one zero, their energies agreed within 0.13 meV per atom in nine of ten, but about one magnetic run in fifty ended in another state."}, "notes": ["The moments are spins alone, and a site's is that within a sphere whose radius is about 0.4 of its atom's shortest bond.", "A label such as Se1 counts that element's sites, in the structure's order.", "The values with spin–orbit coupling rest on a further run, with no atom moved and the spins started along c. All the others leave it out. A small change in an actinide's spin doesn't show that the coupling matters little.", "A partly filled 5f shell has several states in r²SCAN, and a calculation can end in one that is up to 0.1 eV per atom above the lowest, with another gap and another ranking of the magnetic orders.", "The moments on uranium are the spins alone, without the orbital moment, which opposes the spin and is usually as large or larger. The real moments on uranium, and their order, may be quite different, or they may vanish.", "r²SCAN puts the filled 5f levels of uranium too high and the empty ones too low, so the real gap may be much wider than r²SCAN's.", "With spin–orbit coupling a gap in r²SCAN+rVV10 is usually too narrow, so it needn't be nearer the real one than the gap without."], "caution": "Some of these results are doubtful; see the notes after them.", "structure": {"cell": {"a": 7.462, "b": 4.318, "c": 7.996, "beta": 107.96}, "sites": [["Tl", "1a", 0, 0, 0], ["Tl", "1e", 0.5, 0.5, 0], ["Sr", "1f", 0, 0.5, 0.5], ["U", "1g", 0.5, 0, 0.5], ["Se", "2m", 0.2646, 0, 0.7126], ["Se", "2n", 0.2817, 0.5, 0.2902]], "relaxed_in": "r²SCAN+rVV10", "starting_structure": "a calculated one from the Alexandria database"}, "values": {"magnetic_order": "antiferromagnetic", "kind_of_order_is_decided_in_this_method": true, "net_moment_μB_per_formula_unit": 0.0, "site_moments_μB": {"U": [2.02, -2.02], "Se1": [0.05, -0.05], "Se2": [0.04, -0.04]}, "with_spin_orbit": {"sizes_of_spin_moments_μB": {"U": 1.89}}, "without_it_on_the_same_k_points": {"sizes_of_spin_moments_μB": {"U": 2.02}}, "list_of_orders": [{"order": "the ground state's order (spins opposed in none of the U–U pairs at 4.32 Å, none at 7.46 Å and all at 8.00 Å)", "energy_meV_per_magnetic_atom": -2.2}, {"order": "spins opposed in none of the U–U pairs at 4.32 Å, all at 7.46 Å and none at 8.00 Å", "energy_meV_per_magnetic_atom": -0.9}, {"order": "spins opposed in none of the U–U pairs at 4.32 Å, all at 7.46 Å and all at 8.00 Å", "energy_meV_per_magnetic_atom": -0.1}, {"order": "parallel spins", "energy_meV_per_magnetic_atom": 0}, {"order": "spins opposed in all of the U–U pairs at 4.32 Å, all at 7.46 Å and none at 8.00 Å", "energy_meV_per_magnetic_atom": 9.1}]}, "ground_state": {"method": "r²SCAN+rVV10", "program": "dft", "energy_above_hull_meV_per_atom": 19}, "notes_on_the_results": {"notes": ["By their coarse meshes of k-points, the list's energies can be several meV off.", "Spins are parallel out to 7.46 Å, and opposed in all of the U–U pairs at 8.00 Å and in none at 8.62 Å. The spins form alternating (001) layers, 7.6 Å apart.", "This is the lowest state found from ten collinear starts. The list's distances and energies, per U, are from rougher runs with fewer k-points, on the structure relaxed from parallel spins. With the full k-points, and relaxed only where that promised a gain, this state lies 2.2 meV per U below parallel spins. Relaxing this order promised next to no gain, so its structure is the one to which the parallel start relaxed. The list leaves out further states, from +5.2 up."]}}